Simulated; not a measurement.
{"formula": "Ac2MoSbO8", "space_group": "P-1", "property": "relaxed structure and formation energy", "method": {"name": "r²SCAN+U (U = 2.7 eV on Mo)", "program": "dft", "known_error": "On oxides and halides with a U in our tests, it missed measured formation enthalpies by 0.03 eV per atom and volumes by 1% on average."}, "notes": ["A learned potential took the relaxation's first steps, and DFT finished it. No distortion of lower symmetry was looked for, except any that an order of spins or orbitals brings, so the crystal may be unstable against one.", "The values with spin–orbit coupling rest on a further run, with no atom moved and the spins started along c. All the others leave it out.", "The hull is built from a list of measured and predicted phases of these elements, in the same method. Most of those were relaxed by a learned potential and then loosely by DFT, which in a few left the potential's cell as it was.", "The energies of the metals with a U, and of O₂, F₂ and Cl₂, each have a shift that is fitted to measured formation enthalpies.", "A label such as O1 counts that element's sites, in the structure's order.", "The formation energy is relative to fcc Ac, Mo's fitted energy, rhombohedral Sb and O₂'s fitted energy.", "Our list of phases has no other structure of this formula, so none was compared.", "Actinium has no stable isotope, so this crystal is radioactive.", "Its gap is called direct or indirect in the zone of the magnetic cell, which is twice as large as the crystal's primitive cell and folds its bands.", "The gap in r²SCAN+U may be too narrow, but a U on Mo or W can also open a gap in a crystal that is really a metal.", "r²SCAN+U can choose the wrong magnetic order, or give one to a crystal that really has none.", "A U can give moments to a compound with one d electron that really has none, as it does the metal SrVO₃, and VO₂, whose ions really pair."], "caution": "Some of these results are doubtful; see the notes after them.", "values": {"formation_energy_eV_per_atom": -2.701, "energy_above_hull_meV_per_atom": 79, "band_gap_eV": 2.62, "gap_is_direct": false, "least_direct_gap_eV": 2.67, "density_g_per_cm3": 6.88, "volume_Å3_per_atom": 16.09, "magnetic_order": "antiferromagnetic", "kind_of_order_is_decided_in_this_method": true, "net_moment_μB_per_formula_unit": 0.0, "formation_energy_with_spin_orbit_eV_per_atom": -2.695, "band_gap_with_spin_orbit_eV": 2.61, "dimensions_of_bonding": 3, "is_polar": false, "nearest_neighbours_Å": {"Mo–O": 1.88, "Sb–O": 1.94, "Ac–O": 2.42}, "neighbours": {"Ac": "7 O at 2.42 to 2.82 Å [1 more O at 3.48 Å]", "Mo": "6 O (2 at 1.88, 2 at 2.02 and 2 at 2.04 Å) [MoO₆ octahedron, angles 82 to 98°]", "Sb": "6 O (2 at 1.94, 2 at 2.01 and 2 at 2.09 Å) [SbO₆ octahedron, angles 81 to 99°]", "O1": "1 Sb at 2.01 Å, 1 Mo at 2.02 Å (Sb–O–Mo 100°) and 1 Ac at 2.55 Å", "O2": "1 Mo at 2.04 Å, 1 Sb at 2.09 Å (Mo–O–Sb 97°) and 2 Ac at 2.73 and 2.82 Å", "O3": "1 Mo at 1.88 Å and 2 Ac at 2.53 and 2.58 Å", "O4": "1 Sb at 1.94 Å and 2 Ac at 2.42 and 2.46 Å"}, "shortest_distances_of_other_pairs_Å": {"Mo–Sb": 3.1, "Ac–Mo": 3.45, "Ac–Sb": 3.64, "Ac–Ac": 3.97}, "lowest_mixture_of_other_formulas": [{"formula": "AcSbO4", "space_group": "P2_1/c", "share_of_atoms": 0.5, "formation_energy_eV_per_atom": -2.694, "structure_is_by_analogy": true}, {"formula": "Ac2MoO6", "space_group": "I4_1/acd", "share_of_atoms": 0.375, "formation_energy_eV_per_atom": -3.137, "structure_is_by_analogy": true}, {"formula": "MoO2", "space_group": "P4_2/mnm", "share_of_atoms": 0.125, "formation_energy_eV_per_atom": -2.052, "structure_is_from": "the Materials Project"}], "energy_above_that_mixture_meV_per_atom": 79}, "structure": {"cell": {"a": 5.645, "b": 6.179, "c": 6.199, "alpha": 77.38, "beta": 76.85, "gamma": 68.01}, "sites": [["Ac", "2i", 0.3873, 0.3442, 0.8006], ["Mo", "1a", 0, 0, 0], ["Sb", "1b", 0, 0, 0.5], ["O", "2i", 0.1868, 0.0846, 0.6916], ["O", "2i", 0.2092, 0.0729, 0.1858], ["O", "2i", 0.2306, 0.6869, 0.0181], ["O", "2i", 0.2541, 0.6832, 0.5164]], "relaxed_in": "r²SCAN+U (U = 2.7 eV on Mo)", "before_relaxation": {"source": "a calculated one from the Alexandria database", "space_group": "P-1", "cell": {"a": 5.687, "b": 6.204, "c": 6.264, "alpha": 77.54, "beta": 77.23, "gamma": 68.28}, "sites": [["Ac", "2i", 0.3913, 0.3456, 0.7997], ["Mo", "1a", 0, 0, 0], ["Sb", "1b", 0, 0, 0.5], ["O", "2i", 0.1847, 0.0905, 0.6931], ["O", "2i", 0.2108, 0.074, 0.1855], ["O", "2i", 0.2365, 0.684, 0.0152], ["O", "2i", 0.2579, 0.6827, 0.517]]}}, "notes_on_the_results": {"notes": ["Through its 7 O, Ac shares edges with 3 Ac, 2 Mo and 1 Sb, and corners with 1 Mo and 3 Sb. Through its 6 O, Mo shares edges with 4 Ac and 2 Sb, and corners with 2 Ac. Through its 6 O, Sb shares edges with 2 Ac and 2 Mo, and corners with 6 Ac.", "Occupations of the d shells' natural orbitals, out of 1 for each spin, with U = 2.7 eV on Mo: Mo, majority 0.95, 0.42, 0.37, 0.36, 0.34 and minority 0.40, 0.37, 0.31, 0.29, 0.15.", "The electrons with a U may settle in several states, and this is the lowest that a search found in this cell."]}, "run_times": {"relaxation_and_ground_state": ["The learned potential PET-MAD, first guess at the structure, which DFT may not use (12 atoms): 13 s on 4 vCPUs (Intel Xeon).", "r²SCAN+U single point, 9 runs (12 atoms): from 18 s (36 k-points, light settings) to 73 s (48 k-points, spin-polarised) on 4 vCPUs (Intel Xeon), summing to 6.1 min.", "r²SCAN+U single point, 12 runs (spin-polarised): from 13 s (24 atoms, 18 k-points, light settings) to 3.0 min (24 atoms, 105 k-points) on 16 vCPUs (Intel Xeon), summing to 7.7 min.", "r²SCAN+U search for the lowest filling of the orbitals, 2 runs (spin-polarised, light settings): 7 s (12 atoms, 18 k-points) and 23 s (24 atoms, 8 k-points) on 4 vCPUs.", "r²SCAN+U relaxation (12 atoms, 48 k-points, spin-polarised, 12 steps): 3.0 min on 16 vCPUs (Intel Xeon).", "r²SCAN+U single point with band energies, 3 runs (24 atoms, spin-polarised): from 68 s (18 k-points, bands at 15 k-points) to 3.5 min (105 k-points, bands at 54 k-points) on 16 vCPUs (Intel Xeon), summing to 7.3 min.", "r²SCAN+U+SOC single point with band energies (24 atoms, 18 k-points, bands at 15 k-points): 4.4 min on 16 vCPUs (Intel Xeon).", "Together these used 6.4 vCPU-hours."]}}